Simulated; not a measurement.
{"material": "amorphous SiO₂/largely crystalline HfO₂ with an oxide layer of 75% Ge and 25% Po", "family": "dipole layers between amorphous silica and largely crystalline hafnia", "design": {"dopant": "Po", "codopant": "Ge", "share": 75}, "added_cations_1e14_per_cm2": {"Ge": 5.44, "Po": 1.81}, "method": "Learned potentials made this structure. NEP89 quenched the two films, and PET-MAD relaxed them, and then, with every mass set to 25 u, melted the middle of the stack at 5000 K, held it at 3200 K for 4.5 ps, cooled it to 1400 K in 9 ps and then to 100 K, and relaxed it. r²SCAN at 500 eV (PAW, Γ point, dipole correction) then relaxed it for up to 12 steps, towards 0.12 eV/Å. Atoms tagged 0 stayed where the potentials put them, and those tagged 2 moved as one body. The undoped stacks' and crystalline oxides' values were calculated beforehand in the DFT code, with the same PAW files. A threshold shift is the vacuum step of a blank, which is the same stack with a layer of HfO₂, less this stack's.", "check_against_measurements": "This method missed its check: for six elements, differences between mean shifts were 0.32 V off, where 0.25 was allowed and predicting no change gives 0.44. That supports a large change's direction, and not its size. The other quantities are unchecked. No measured shift was compared for Ge. No measured shift was compared for Po.", "limits": "There is no silicon channel, gate metal or fixed charge, and the layer was put at the interface by hand. The potentials have no explicit long-range electrostatics. PET-MAD's energies favour large dipoles more than r²SCAN's do, so it probably exaggerates differences between layers. The slab's free faces can set its gap. The melt's height is fixed by an assumed volume for each oxide, which the added thickness mostly repeats.", "note": "This is one small glass. Its step scatters from glass to glass by 0.6 to 1.2 V, depending on the layer, so only the mean of many is a prediction. A state's shares are as the DFT code divides it among the atoms, and another division would give other shares.", "zero_of_the_shifts": "The blank only adds HfO₂ to HfO₂, which should shift nothing, yet its vacuum step lies 0.26 ± 0.05 V from that of the stack with no layer, for an unknown cause. So the zero of these shifts is unsure by about that much, and those from the blank were mostly more negative than the measured ones.", "threshold_shift_of_all_cells_V": {"mean": -0.609, "standard_error": 0.074, "cells": 126, "mean_from_the_stack_with_no_layer": -0.348}, "r2SCAN": {"vacuum_step_hafnia_less_silica_eV": -1.269, "slab_gap_eV": 3.788, "highest_filled_state_shares": {"O": 0.95, "Si": 0.0, "Hf": 0.04, "Ge": 0.0, "Po": 0.0}, "lowest_empty_state_shares": {"O": 0.5, "Si": 0.01, "Hf": 0.04, "Ge": 0.17, "Po": 0.28}, "threshold_shift_V": -0.73, "largest_force_left_eV_per_angstrom": 0.081, "dopants": {"Ge": {"effective_coordination_number": 4.12, "oxygen_bond_angstrom": 1.763, "share_of_its_oxygens_on_Si": 0.05, "share_of_its_oxygens_on_Hf": 0.63}, "Po": {"effective_coordination_number": 3.33, "oxygen_bond_angstrom": 2.041, "share_of_its_oxygens_on_Si": 0.43, "share_of_its_oxygens_on_Hf": 0.43}}, "Si_O_Si_bridges": 46, "oxygens_on_one_Si": 4, "O_O_bonds": 0}, "HSE06_on_that_structure": {"vacuum_step_hafnia_less_silica_eV": -1.386, "slab_gap_eV": 4.853}, "structure_from_the_learned_potentials": {"cell_angstrom": [10.5, 10.5, 29.0], "elements": "O O O O Si O O Si O O O Si O O Si O O Si O O O O O O O O O O Si O Si O Si O O Si O Si O O O O Si O Si O O Si O O Si Si Si O O Si O O O O O Si Si O Si Si O Si Si Si O O O O O O O O O O O Hf Hf O Hf Hf O O O O O O O O O O O O O Hf O Hf O Hf O O O Hf O O O O Hf O O O O O Hf O Hf O Hf Hf Hf Hf Hf Hf Hf Hf O O O Hf Hf O O Hf O O O Hf O Hf O O O O O Ge Po O O O Ge Ge O Ge O O O O Po O Ge O Ge O", "tags": "101111010100111100110011010010011000100010010101010101110000000101001001112111112221212111222121222222121211122211112212112111112122122222221112111111111111111111111111", "positions_angstrom": [[0.84, 1.597, 9.933], [8.316, 8.392, 5.29], [4.301, 1.755, 9.794], [2.65, 1.931, 11.956], [1.37, 2.574, 11.087], [8.518, 4.615, 11.959], [6.318, 6.711, 5.111], [3.705, 2.746, 10.902], [1.421, 1.264, 5.365], [6.41, 0.324, 10.202], [6.534, 1.057, 5.79], [5.37, 5.598, 5.803], [4.048, 9.636, 10.019], [4.271, 5.367, 9.595], [8.8, 8.69, 11.351], [0.089, 2.986, 11.964], [9.181, 1.003, 5.431], [1.27, 0.757, 8.662], [1.624, 6.754, 19.659], [8.154, 2.024, 11.26], [0.269, 9.429, 5.566], [5.67, 9.144, 5.598], [1.466, 7.054, 13.348], [3.175, 7.561, 8.641], [2.613, 5.385, 7.406], [4.167, 6.154, 12.238], [7.86, 4.992, 7.967], [8.038, 2.604, 7.148], [4.901, 5.311, 11.097], [3.978, 0.631, 5.566], [2.709, 4.539, 6.022], [8.981, 6.139, 9.923], [2.741, 8.729, 9.673], [3.137, 3.019, 6.319], [5.168, 0.045, 7.863], [8.206, 8.943, 8.19], [1.524, 9.718, 9.215], [0.126, 0.5, 5.948], [1.202, 4.577, 5.429], [2.591, 0.856, 7.735], [4.821, 3.707, 11.519], [9.595, 8.329, 7.611], [6.825, 8.054, 5.872], [6.146, 7.218, 18.621], [2.78, 1.459, 6.234], [2.388, 3.628, 10.359], [8.992, 4.563, 5.627], [7.985, 5.961, 11.216], [10.44, 6.802, 5.637], [6.442, 5.713, 10.871], [10.389, 5.257, 6.11], [1.343, 8.306, 12.31], [3.793, 6.082, 8.246], [8.229, 10.039, 12.035], [9.468, 3.622, 9.703], [7.238, 0.721, 11.533], [3.939, 5.173, 5.134], [8.042, 10.459, 7.624], [7.034, 8.044, 7.501], [0.086, 0.824, 7.561], [4.993, 6.322, 7.203], [9.786, 8.22, 5.996], [7.77, 4.099, 6.617], [8.372, 8.863, 9.786], [9.235, 4.966, 8.836], [4.978, 0.307, 9.444], [6.305, 4.276, 5.959], [5.329, 0.082, 6.24], [9.12, 3.291, 11.261], [7.97, 1.132, 6.512], [10.423, 5.112, 7.744], [2.291, 8.017, 11.047], [4.268, 3.764, 20.307], [8.884, 5.324, 14.657], [5.651, 7.1, 23.835], [9.294, 1.661, 18.299], [4.989, 4.99, 18.338], [6.89, 3.466, 19.734], [4.153, 9.325, 18.115], [2.648, 10.404, 15.742], [8.414, 1.848, 22.073], [1.694, 8.845, 23.461], [4.28, 0.097, 22.362], [7.763, 3.597, 16.746], [9.528, 3.599, 22.362], [6.198, 5.356, 19.834], [5.692, 5.343, 21.879], [10.215, 4.605, 17.626], [8.689, 9.542, 17.388], [6.771, 1.075, 18.616], [8.093, 7.095, 23.887], [2.841, 0.096, 23.886], [3.165, 5.347, 22.074], [4.08, 6.981, 15.038], [0.4, 7.098, 23.833], [7.322, 9.229, 19.417], [5.651, 3.596, 23.837], [0.444, 8.845, 21.876], [2.842, 3.596, 23.889], [1.693, 5.346, 23.461], [8.093, 0.096, 23.886], [6.946, 8.845, 23.463], [1.437, 1.704, 17.892], [1.694, 1.844, 23.462], [1.803, 9.676, 13.058], [0.442, 5.347, 21.875], [9.572, 0.035, 20.12], [1.117, 6.347, 17.502], [4.448, 7.004, 20.307], [3.164, 1.848, 22.073], [8.416, 8.846, 22.072], [8.413, 5.347, 22.071], [8.149, 7.572, 18.383], [1.536, 5.416, 15.806], [1.234, 8.608, 17.807], [2.042, 4.426, 18.292], [8.092, 3.598, 23.889], [5.692, 1.838, 21.879], [0.785, 8.546, 19.83], [0.441, 1.837, 21.877], [1.178, 3.407, 16.715], [4.624, 0.225, 20.274], [6.944, 1.844, 23.463], [5.309, 8.866, 19.642], [2.466, 10.227, 17.738], [3.216, 5.44, 19.448], [0.368, 1.611, 19.656], [8.652, 3.714, 18.568], [4.279, 3.598, 22.366], [5.344, 2.028, 19.562], [2.842, 7.096, 23.887], [5.692, 8.844, 21.879], [9.879, 3.333, 20.194], [9.53, 0.097, 22.36], [6.945, 5.346, 23.464], [3.164, 8.846, 22.072], [0.401, 3.598, 23.831], [4.28, 7.098, 22.362], [5.652, 0.097, 23.835], [0.401, 0.097, 23.833], [3.227, 6.618, 17.655], [5.006, 6.292, 16.745], [9.528, 7.653, 19.871], [9.53, 7.097, 22.36], [10.434, 10.46, 15.354], [7.484, 0.247, 15.254], [4.34, 2.17, 17.808], [9.653, 7.039, 16.962], [10.266, 2.907, 15.37], [6.679, 1.498, 14.342], [1.532, 0.729, 14.345], [4.783, 4.507, 15.792], [7.752, 2.839, 14.052], [7.075, 6.885, 16.4], [8.6, 6.773, 15.538], [8.688, 3.668, 15.287], [8.802, 8.297, 14.69], [8.869, 9.791, 15.612], [8.092, 7.368, 11.985], [2.699, 2.763, 15.528], [6.194, 0.994, 12.738], [1.683, 10.413, 19.699], [2.948, 5.738, 13.99], [5.176, 1.746, 15.128], [8.253, 0.208, 18.779], [10.359, 8.547, 11.703], [4.352, 2.847, 16.192], [8.042, 5.636, 19.084]]}, "structure_after_r2SCAN": {"cell_angstrom": [10.5, 10.5, 29.0], "elements": "O O O O Si O O Si O O O Si O O Si O O Si O O O O O O O O O O Si O Si O Si O O Si O Si O O O O Si O Si O O Si O O Si Si Si O O Si O O O O O Si Si O Si Si O Si Si Si O O O O O O O O O O O Hf Hf O Hf Hf O O O O O O O O O O O O O Hf O Hf O Hf O O O Hf O O O O Hf O O O O O Hf O Hf O Hf Hf Hf Hf Hf Hf Hf Hf O O O Hf Hf O O Hf O O O Hf O Hf O O O O O Ge Po O O O Ge Ge O Ge O O O O Po O Ge O Ge O", "tags": "101111010100111100110011010010011000100010010101010101110000000101001001112111112221212111222121222222121211122211112212112111112122122222221112111111111111111111111111", "positions_angstrom": [[0.853, 1.61, 9.925], [8.316, 8.392, 5.29], [4.279, 1.8, 9.76], [2.658, 1.987, 11.938], [1.381, 2.606, 11.056], [8.558, 4.643, 11.947], [6.318, 6.711, 5.111], [3.708, 2.794, 10.881], [1.421, 1.264, 5.365], [6.394, 0.394, 10.177], [6.534, 1.057, 5.79], [5.37, 5.598, 5.803], [4.04, 9.676, 10.012], [4.295, 5.37, 9.588], [8.729, 8.744, 11.351], [0.105, 2.989, 11.957], [9.181, 1.003, 5.431], [1.27, 0.757, 8.662], [1.349, 7.06, 19.568], [8.177, 2.038, 11.27], [0.269, 9.429, 5.566], [5.67, 9.144, 5.598], [1.369, 7.294, 13.369], [3.174, 7.556, 8.677], [2.613, 5.385, 7.406], [4.126, 6.174, 12.23], [7.86, 4.992, 7.967], [8.038, 2.604, 7.148], [4.896, 5.348, 11.107], [3.978, 0.631, 5.566], [2.709, 4.539, 6.022], [8.976, 6.149, 9.911], [2.74, 8.75, 9.684], [3.137, 3.019, 6.319], [5.168, 0.045, 7.863], [8.206, 8.943, 8.19], [1.519, 9.721, 9.199], [0.126, 0.5, 5.948], [1.202, 4.577, 5.429], [2.591, 0.856, 7.735], [4.821, 3.741, 11.513], [9.595, 8.329, 7.611], [6.825, 8.054, 5.872], [5.862, 7.518, 18.474], [2.78, 1.459, 6.234], [2.384, 3.667, 10.326], [8.992, 4.563, 5.627], [7.995, 5.984, 11.218], [10.44, 6.802, 5.637], [6.446, 5.736, 10.902], [10.389, 5.257, 6.11], [1.266, 8.498, 12.287], [3.793, 6.082, 8.246], [8.108, 10.064, 12.045], [9.481, 3.627, 9.702], [7.184, 0.786, 11.525], [3.939, 5.173, 5.134], [8.042, 10.459, 7.624], [7.034, 8.044, 7.501], [0.086, 0.824, 7.561], [4.993, 6.322, 7.203], [9.786, 8.22, 5.996], [7.77, 4.099, 6.617], [8.304, 8.876, 9.786], [9.235, 4.966, 8.836], [4.961, 0.349, 9.431], [6.305, 4.276, 5.959], [5.329, 0.082, 6.24], [9.134, 3.308, 11.26], [7.97, 1.132, 6.512], [10.423, 5.112, 7.744], [2.276, 8.123, 11.091], [3.987, 4.041, 20.191], [8.616, 5.636, 14.53], [5.366, 7.39, 23.723], [9.036, 1.961, 18.19], [4.73, 5.278, 18.24], [6.627, 3.766, 19.621], [3.896, 9.609, 18.008], [2.404, 10.668, 15.675], [8.128, 2.138, 21.961], [1.408, 9.135, 23.35], [3.994, 0.386, 22.25], [7.517, 3.9, 16.624], [9.242, 3.888, 22.25], [5.932, 5.645, 19.732], [5.406, 5.633, 21.767], [9.96, 4.911, 17.505], [8.494, 9.838, 17.289], [6.516, 1.355, 18.539], [7.808, 7.384, 23.776], [2.556, 0.386, 23.774], [2.879, 5.636, 21.962], [3.897, 7.312, 14.966], [0.115, 7.388, 23.722], [7.056, 9.508, 19.277], [5.366, 3.886, 23.725], [0.158, 9.134, 21.765], [2.556, 3.886, 23.778], [1.408, 5.636, 23.35], [7.807, 0.385, 23.774], [6.66, 9.135, 23.351], [1.19, 2.011, 17.794], [1.408, 2.134, 23.35], [1.633, 9.926, 12.973], [0.156, 5.636, 21.763], [9.302, 0.323, 20.008], [0.861, 6.645, 17.413], [4.194, 7.298, 20.194], [2.879, 2.137, 21.961], [8.13, 9.135, 21.961], [8.127, 5.637, 21.96], [7.885, 7.861, 18.246], [1.37, 5.69, 15.742], [0.98, 8.914, 17.711], [1.76, 4.726, 18.222], [7.807, 3.887, 23.777], [5.406, 2.128, 21.768], [0.502, 8.849, 19.727], [0.156, 2.127, 21.766], [0.959, 3.718, 16.607], [4.342, 0.519, 20.155], [6.659, 2.134, 23.352], [5.052, 9.164, 19.538], [2.214, 10.524, 17.668], [2.941, 5.736, 19.364], [0.104, 1.914, 19.546], [8.4, 4.027, 18.456], [3.993, 3.887, 22.254], [5.087, 2.322, 19.451], [2.556, 7.386, 23.775], [5.407, 9.134, 21.767], [9.619, 3.637, 20.074], [9.244, 0.387, 22.248], [6.659, 5.636, 23.352], [2.879, 9.136, 21.96], [0.116, 3.888, 23.719], [3.994, 7.388, 22.251], [5.366, 0.387, 23.723], [0.115, 0.386, 23.722], [2.979, 6.924, 17.591], [4.765, 6.639, 16.701], [9.258, 7.941, 19.737], [9.244, 7.387, 22.248], [10.172, 10.854, 15.185], [7.24, 0.557, 15.256], [4.123, 2.472, 17.67], [9.419, 7.348, 16.833], [10.052, 3.262, 15.255], [6.486, 1.772, 14.259], [1.355, 0.965, 14.241], [4.507, 4.845, 15.694], [7.559, 3.101, 13.948], [6.855, 7.219, 16.282], [8.369, 7.092, 15.407], [8.462, 3.978, 15.176], [8.607, 8.621, 14.578], [8.657, 10.106, 15.517], [8.099, 7.388, 11.993], [2.475, 3.056, 15.413], [6.105, 1.14, 12.671], [1.408, 10.711, 19.611], [2.83, 5.98, 13.988], [4.943, 2.107, 14.932], [8.008, 0.497, 18.661], [10.301, 8.672, 11.626], [4.134, 3.162, 16.063], [7.763, 5.936, 18.961]]}, "run_times": ["melt and quench of 2 cells with the learned potential PET-MAD, 64 runs (168 atoms): 3,401 to 5,595 s each on 4 vCPUs (AMD EPYC, Intel Xeon).", "r²SCAN relaxation, 128 runs (168 atoms): 415 to 2,333 s each on 16 vCPUs (AMD EPYC, Intel Xeon).", "HSE06 single point, 4 runs (168 atoms): 967 to 1,011 s each on 16 vCPUs (AMD EPYC)."]}